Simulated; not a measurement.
{"formula": "CaMg5Ag6", "space_group": "Immm", "property": "relaxed structure and formation energy", "method": {"name": "r²SCAN", "program": "dft", "known_error": "On alloys and other crystals with few anions or none in our tests, it missed measured formation enthalpies by 0.05 eV per atom and volumes by 1.5% on average. Its competing phases and elements may have used any of our builds. Put on one zero, their energies agreed within 0.13 meV per atom in nine of ten, but about one magnetic run in fifty ended in another state."}, "notes": ["A learned potential took the relaxation's first steps, and DFT finished it. No distortion of lower symmetry was looked for, except any that an order of spins or orbitals brings, so the crystal may be unstable against one.", "The hull is built from a list of measured and predicted phases of these elements, in the same method. Most of those were relaxed by a learned potential and then loosely by DFT, which in a few left the potential's cell as it was.", "In our tests the cohesive energies of 22 transition metals missed by 0.4 eV per atom on average, and a compound carries its elements' errors in proportion.", "The states at the Fermi level are averaged over about 0.1 eV.", "A label such as Mg1 counts that element's sites, in the structure's order.", "The formation energy is relative to fcc Ca, hcp Mg and fcc Ag.", "Our list of phases has no other structure of this formula, so none was compared."], "structure": {"cell": {"a": 4.774, "b": 6.792, "c": 14.232}, "sites": [["Ca", "2a", 0, 0, 0], ["Mg", "2d", 0.5, 0, 0.5], ["Mg", "4i", 0, 0, 0.3319], ["Mg", "4j", 0.5, 0, 0.1629], ["Ag", "4h", 0, 0.2273, 0.5], ["Ag", "8l", 0, 0.2621, 0.1741]], "relaxed_in": "r²SCAN", "before_relaxation": {"source": "a calculated one from the Alexandria database", "space_group": "Immm", "cell": {"a": 4.876, "b": 6.719, "c": 14.449}, "sites": [["Ca", "2a", 0, 0, 0], ["Mg", "2d", 0.5, 0, 0.5], ["Mg", "4i", 0, 0, 0.3324], ["Mg", "4j", 0.5, 0, 0.1615], ["Ag", "4h", 0, 0.2291, 0.5], ["Ag", "8l", 0, 0.2637, 0.1747]]}}, "values": {"formation_energy_eV_per_atom": -0.193, "energy_above_hull_meV_per_atom": 35, "cohesive_energy_eV_per_atom": 2.51, "band_gap_eV": 0.0, "states_at_fermi_level_per_eV_per_atom": 0.29, "unenhanced_sommerfeld_coefficient_mJ_per_K2_per_mol_of_atoms": 0.69, "density_g_per_cm3": 5.82, "volume_Å3_per_atom": 19.23, "magnetic_order": "none", "dimensions_of_bonding": 3, "is_polar": false, "nearest_neighbours_Å": {"Mg–Ag": 2.83, "Ca–Ag": 3.02}, "neighbours": {"Ca": "8 Ag (4 at 3.02 and 4 at 3.05 Å) and 6 Mg (4 at 3.33 and 2 at 3.40 Å)", "Mg1": "8 Ag (4 at 2.84 and 4 at 2.96 Å), 4 Mg at 3.38 Å and 2 Ca at 3.40 Å", "Mg2": "8 Ag (2 at 2.85, 2 at 2.87 and 4 at 2.88 Å) and 6 Mg (2 at 3.38, 2 at 3.39 and 2 at 3.40 Å)", "Mg3": "8 Ag (2 at 2.83, 2 at 2.97 and 4 at 2.98 Å), 2 Ca at 3.33 Å and 4 Mg (2 at 3.39 and 2 at 3.40 Å)", "Ag1": "6 Mg (2 at 2.84, 2 at 2.85 and 2 at 2.97 Å), 2 Ca at 3.02 Å and 5 Ag (1 at 3.09 and 4 at 3.44 Å)", "Ag2": "7 Mg at 2.83 to 2.98 Å, 1 Ca at 3.05 Å and 5 Ag (2 at 3.22, 1 at 3.23 and 2 at 3.44 Å)"}, "lowest_mixture_of_other_formulas": [{"formula": "MgAg", "space_group": "Pm-3m", "share_of_atoms": 0.833, "formation_energy_eV_per_atom": -0.211, "structure_is_from": "the Materials Project"}, {"formula": "CaAg", "space_group": "Pnma", "share_of_atoms": 0.167, "formation_energy_eV_per_atom": -0.308, "structure_is_by_analogy": true}], "energy_above_that_mixture_meV_per_atom": 35}, "notes_on_the_results": {"notes": ["The CaAg in the mixture lies 2 meV per atom below a measured form, which is in space group Cmcm (COD 1509163).", "The relaxed crystal is itself among the listed phases, one from Alexandria.", "No lower state came from starting with parallel spins."]}, "run_times": {"relaxation_and_ground_state": ["The learned potential PET-MAD, first guess at the structure, which DFT may not use (12 atoms): 13 s on 4 vCPUs (Intel Xeon).", "r²SCAN single point, 4 runs (12 atoms): from 11 s (135 k-points, light settings) to 19 s (135 k-points, spin-polarised, light settings) on 4 vCPUs (AMD EPYC), summing to 62 s.", "r²SCAN single point (12 atoms, 432 k-points): 14 s on 16 vCPUs (AMD EPYC).", "r²SCAN relaxation, 2 runs (12 atoms): 11 s (160 k-points, 5 steps) and 14 s (432 k-points, 4 steps) on 16 vCPUs.", "r²SCAN single point with band energies (12 atoms, 192 k-points, bands at 175 k-points): 12 s on 16 vCPUs (AMD EPYC).", "Together these used 19 vCPU-minutes."]}}